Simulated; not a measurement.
{"formula": "Cu15Zn4Si", "space_group": "P4/mmm", "property": "optical response and colour of a metal", "method": {"name": "r²SCAN", "program": "dft", "known_error": "In our tests on 21 metals, its reflectance near 633 nm missed the measured one by 4 percentage points in the median, but by 19 to 28 in copper, TiN and AuAl₂, and in an earlier test by 38 in VN."}, "notes": ["The spectrum is that of independent particles, without local fields or spin–orbit coupling. The free electrons' damping isn't calculated, but taken as 0.1 eV. The transitions between bands are smeared by 0.1 eV, and their lifetimes, which would smooth peaks and dips, are left out.", "A reflectance is a flat surface's at normal incidence, and the colour is that of its mirror reflection in daylight. They and ε are means over polarisations. The film is free-standing and has that mean ε, and the sunlight is AM1.5G. The sphere is far smaller than the wavelength, and a value for a range is a mean over photon energy.", "r²SCAN puts the filled d bands of Cu too high, so any transitions from them begin too low, in a true metal by some tenths of an eV.", "The lowest plasmon is taken as the first energy at which ε₁ rises through zero with an ε₂ under 2, or under 5 if that zero is sharp. The strongest peak of energy loss can lie far higher. Over 8 eV ε₁ often grazes zero, so the plasmon can be many eV wide, and another zero could have counted. Its energy hasn't been tested against measurement."], "values": {"unscreened_plasma_energy_of_free_electrons_eV": 7.55, "least_unscreened_plasma_energy_over_polarisations_eV": 7.15, "polarisation_of_plasmon_and_onset": "none, as they are those of the mean ε", "lowest_plasmon_eV": 12.69, "interband_onset_eV": null, "reflectance_percent": {"450 nm": 49, "550 nm": 68, "633 nm": 83, "650 nm": 86}, "permittivity_at_633_nm": {"ε1": -13, "ε2": 5.4}, "interband_ε2": {"0.5 eV": 87, "0.75 eV": 25, "1 eV": 13, "1.25 eV": 9.6, "1.5 eV": 5.6, "2 eV": 4.9, "3 eV": 7.9, "5 eV": 6.6}, "plasmonic_quality_−ε1/ε2_at_633_nm": 2.5, "colour_CIELAB": {"L*": 87, "a*": 3, "b*": 17, "C*": 18}, "sunlight_absorbed_by_an_opaque_piece_percent": 19, "daylight_through_a_10_nm_film_percent": 44, "width_of_hyperbolic_range_eV": 0.0, "absorption_of_a_small_sphere_in_water_um2_per_um3": {"400 to 700 nm": 27, "700 to 1350 nm": 1.1}, "mean_interband_ε2_from_800_to_2500_nm": 21}, "structure": {"cell": {"a": 3.63, "c": 17.976}, "sites": [["Cu", "1a", 0, 0, 0], ["Cu", "2e", 0, 0.5, 0.5], ["Cu", "2g", 0, 0, 0.1983], ["Cu", "2g", 0, 0, 0.3995], ["Cu", "4i", 0, 0.5, 0.0968], ["Cu", "4i", 0, 0.5, 0.2991], ["Zn", "2h", 0.5, 0.5, 0.1989], ["Zn", "2h", 0.5, 0.5, 0.3996], ["Si", "1c", 0.5, 0.5, 0]], "relaxed_in": "r²SCAN", "starting_structure": "a calculated one from the Alexandria database"}, "ground_state": {"method": "r²SCAN", "program": "dft", "energy_above_hull_meV_per_atom": 8, "magnetic_order": "none"}, "notes_on_the_results": {"notes": ["The free electrons' plasma energy is 7.55 eV (7.7 across c and 7.2 along c). With the transitions between bands, the lowest plasmon lies at 12.69 eV, where the mean ε₁ rises through zero and ε₂, with the free electrons' part, is 1.6.", "Up to 8 eV, the mean ε₂ of the transitions between bands has a local peak of 8.5 at 3.2 eV. It is already over 1 at 0.3 eV, the lowest energy that is looked at, so no onset is given. A clear window, in which it stays under 1 just above the plasmon, is looked for only where the plasmon lies under 5 eV.", "The absorption of a small sphere of it in water has no strong, clear peak between 0.5 and 5 eV, but rises to 78 μm² per μm³ by 5 eV. The sphere's plasmon needs ε₁ near −3.5 and a small ε₂."]}, "run_times": {"this_property": ["r²SCAN single point with independent-particle optics (20 atoms, 288 k-points, 252 bands, k·p interpolation between the k-points): 7.2 min on 4 vCPUs (Intel Xeon)."]}}